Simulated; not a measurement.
{"series": "Responses to fields and strains: Hf0.5Zr0.5O2 with n Al on cation sites and n Ta on cation sites, in a cell of 32 formula units, stress-free", "what_changes": "the number n", "about": "These values are gathered from the members' own records, and the series may have further members that aren't given here. A pair of members is compared in the methods that have both. The methods disagree on it if two put it in opposite orders, each by more than any stated margin, and it's otherwise too close to tell if one is within that margin. Signs are counted likewise. A percentage is null where the mean size is within the margin. Agreement between methods doesn't show that they're right.", "quantities": [{"quantity": "the polar phase's mean static permittivity", "methods_and_checks": ["DFT, for one domain at 0 K, from structures that the learned potential PET-MAD proposed. Each functional has its own relaxations. Against measurements, the static permittivity of stress-free cells in r²SCAN+rVV10 had errors of −31 to +145% (8 values) in HfO2 and its alloys and −11 to +27% (6 values) in ZrO2 and its alloys."], "members": [{"member": "n = 0 (Hf16Zr16O64)", "r²SCAN+rVV10": 22.9, "r²SCAN": 23.6, "PBEsol": 24.2, "LDA": 22.7, "HSE06": 22.7}, {"member": "n = 1 (Hf15Zr15AlTaO64)", "r²SCAN+rVV10": 23.3, "r²SCAN": 24.2, "PBEsol": 24.6, "LDA": 23.1, "HSE06": 23.3}, {"member": "n = 2 (Hf14Zr14Al2Ta2O64)", "r²SCAN+rVV10": 23.6, "r²SCAN": 24.8, "PBEsol": 24.8, "LDA": 23.2, "HSE06": 24.1}, {"member": "n = 4 (Hf12Zr12Al4Ta4O64)", "note": "In r²SCAN the polar cell lies 29% of the way from the pure phase to the monoclinic phase, so its piezoelectric constants can be far from an undistorted one's.", "r²SCAN+rVV10": 24.9, "r²SCAN": 30.9, "PBEsol": 26.0, "LDA": 24.2}], "agreement": {"margin": 0.2, "all methods": {"on_each_member's_sign": {"agree": 4, "disagree": 0}, "on_each_pair's_order": {"agree": 5, "disagree": 0, "too_close_to_tell": 1}}, "r²SCAN against r²SCAN+rVV10": {"on_each_member's_sign": {"agree": 4, "disagree": 0}, "on_each_pair's_order": {"agree": 6, "disagree": 0}, "mean_difference": 2.2, "mean_absolute_difference_as_percent_of_the_mean_size": 9.3, "mean_absolute_difference_in_changes_between_members_as_percent_of_their_mean_size": 257.1}, "PBEsol against r²SCAN+rVV10": {"on_each_member's_sign": {"agree": 4, "disagree": 0}, "on_each_pair's_order": {"agree": 5, "disagree": 0, "too_close_to_tell": 1}, "mean_difference": 1.23, "mean_absolute_difference_as_percent_of_the_mean_size": 5.2, "mean_absolute_difference_in_changes_between_members_as_percent_of_their_mean_size": 11.1}, "LDA against r²SCAN+rVV10": {"on_each_member's_sign": {"agree": 4, "disagree": 0}, "on_each_pair's_order": {"agree": 5, "disagree": 0, "too_close_to_tell": 1}, "mean_difference": -0.375, "mean_absolute_difference_as_percent_of_the_mean_size": 1.6, "mean_absolute_difference_in_changes_between_members_as_percent_of_their_mean_size": 27.0}, "HSE06 against r²SCAN+rVV10": {"on_each_member's_sign": {"agree": 3, "disagree": 0}, "on_each_pair's_order": {"agree": 3, "disagree": 0}, "mean_difference": 0.1, "mean_absolute_difference_as_percent_of_the_mean_size": 1.0, "mean_absolute_difference_in_changes_between_members_as_percent_of_their_mean_size": 100.0}}}, {"quantity": "the polar phase's e33, in C/m²", "methods_and_checks": ["DFT, for one domain at 0 K, from structures that the learned potential PET-MAD proposed. Each functional has its own relaxations. Signs are for an axis along the polarisation, as counted from the fluorite structure. This quantity wasn't checked against measurements in HfO2 or ZrO2."], "members": [{"member": "n = 0 (Hf16Zr16O64)", "r²SCAN+rVV10": -1.52, "r²SCAN": -1.37, "PBEsol": -1.44, "LDA": -1.61, "HSE06": -1.35}, {"member": "n = 1 (Hf15Zr15AlTaO64)", "r²SCAN+rVV10": -1.61, "r²SCAN": -1.51, "PBEsol": -1.52, "LDA": -1.68, "HSE06": -1.49}, {"member": "n = 2 (Hf14Zr14Al2Ta2O64)", "r²SCAN+rVV10": -1.7, "r²SCAN": -1.69, "PBEsol": -1.6, "LDA": -1.71, "HSE06": -1.73}, {"member": "n = 4 (Hf12Zr12Al4Ta4O64)", "note": "In r²SCAN the polar cell lies 29% of the way from the pure phase to the monoclinic phase, so its piezoelectric constants can be far from an undistorted one's.", "r²SCAN+rVV10": -2.08, "r²SCAN": -2.77, "PBEsol": -2.22, "LDA": -1.5}], "agreement": {"margin": 0.015, "all methods": {"on_each_member's_sign": {"agree": 4, "disagree": 0}, "on_each_pair's_order": {"agree": 3, "disagree": 3}}, "r²SCAN against r²SCAN+rVV10": {"on_each_member's_sign": {"agree": 4, "disagree": 0}, "on_each_pair's_order": {"agree": 6, "disagree": 0}, "mean_difference": -0.107, "mean_absolute_difference_as_percent_of_the_mean_size": 13.7, "mean_absolute_difference_in_changes_between_members_as_percent_of_their_mean_size": 147.5}, "PBEsol against r²SCAN+rVV10": {"on_each_member's_sign": {"agree": 4, "disagree": 0}, "on_each_pair's_order": {"agree": 6, "disagree": 0}, "mean_difference": 0.0325, "mean_absolute_difference_as_percent_of_the_mean_size": 5.9, "mean_absolute_difference_in_changes_between_members_as_percent_of_their_mean_size": 41.2}, "LDA against r²SCAN+rVV10": {"on_each_member's_sign": {"agree": 4, "disagree": 0}, "on_each_pair's_order": {"agree": 3, "disagree": 3}, "mean_difference": 0.103, "mean_absolute_difference_as_percent_of_the_mean_size": 10.9, "mean_absolute_difference_in_changes_between_members_as_percent_of_their_mean_size": 116.9}, "HSE06 against r²SCAN+rVV10": {"on_each_member's_sign": {"agree": 3, "disagree": 0}, "on_each_pair's_order": {"agree": 3, "disagree": 0}, "mean_difference": 0.0867, "mean_absolute_difference_as_percent_of_the_mean_size": 6.6, "mean_absolute_difference_in_changes_between_members_as_percent_of_their_mean_size": 111.1}}}, {"quantity": "the polar phase's d33 with its plane clamped, in pm/V", "methods_and_checks": ["DFT, for one domain at 0 K, from structures that the learned potential PET-MAD proposed. Each functional has its own relaxations. Signs are for an axis along the polarisation, as counted from the fluorite structure. This quantity wasn't checked against measurements in HfO2 or ZrO2."], "members": [{"member": "n = 0 (Hf16Zr16O64)", "r²SCAN+rVV10": -3.88, "r²SCAN": -3.48, "PBEsol": -3.82, "LDA": -4.16, "HSE06": -3.32}, {"member": "n = 1 (Hf15Zr15AlTaO64)", "r²SCAN+rVV10": -4.11, "r²SCAN": -3.84, "PBEsol": -4.05, "LDA": -4.32, "HSE06": -3.7}, {"member": "n = 2 (Hf14Zr14Al2Ta2O64)", "r²SCAN+rVV10": -4.35, "r²SCAN": -4.38, "PBEsol": -4.27, "LDA": -4.39, "HSE06": -4.43}, {"member": "n = 4 (Hf12Zr12Al4Ta4O64)", "note": "In r²SCAN the polar cell lies 29% of the way from the pure phase to the monoclinic phase, so its piezoelectric constants can be far from an undistorted one's. The polar phase's softest strain has a modulus of 47 GPa in r²SCAN+rVV10, 3 GPa in r²SCAN, 18 GPa in PBEsol and 66 GPa in LDA, so the constants d that involve it are uncertain.", "r²SCAN+rVV10": -6.17, "r²SCAN": -7.85, "PBEsol": -9.24, "LDA": -3.88}], "agreement": {"margin": 0.05, "all methods": {"on_each_member's_sign": {"agree": 4, "disagree": 0}, "on_each_pair's_order": {"agree": 3, "disagree": 3}}, "r²SCAN against r²SCAN+rVV10": {"on_each_member's_sign": {"agree": 4, "disagree": 0}, "on_each_pair's_order": {"agree": 6, "disagree": 0}, "mean_difference": -0.26, "mean_absolute_difference_as_percent_of_the_mean_size": 12.9, "mean_absolute_difference_in_changes_between_members_as_percent_of_their_mean_size": 92.0}, "PBEsol against r²SCAN+rVV10": {"on_each_member's_sign": {"agree": 4, "disagree": 0}, "on_each_pair's_order": {"agree": 6, "disagree": 0}, "mean_difference": -0.717, "mean_absolute_difference_as_percent_of_the_mean_size": 17.7, "mean_absolute_difference_in_changes_between_members_as_percent_of_their_mean_size": 132.9}, "LDA against r²SCAN+rVV10": {"on_each_member's_sign": {"agree": 4, "disagree": 0}, "on_each_pair's_order": {"agree": 3, "disagree": 3}, "mean_difference": 0.44, "mean_absolute_difference_as_percent_of_the_mean_size": 15.2, "mean_absolute_difference_in_changes_between_members_as_percent_of_their_mean_size": 110.8}, "HSE06 against r²SCAN+rVV10": {"on_each_member's_sign": {"agree": 3, "disagree": 0}, "on_each_pair's_order": {"agree": 3, "disagree": 0}, "mean_difference": 0.297, "mean_absolute_difference_as_percent_of_the_mean_size": 8.5, "mean_absolute_difference_in_changes_between_members_as_percent_of_their_mean_size": 136.2}}}, {"quantity": "the tetragonal phase's mean static permittivity", "methods_and_checks": ["DFT, for one domain at 0 K, from structures that the learned potential PET-MAD proposed. Each functional has its own relaxations. Against measurements, the static permittivity of stress-free cells in r²SCAN+rVV10 had errors of −31 to +145% (8 values) in HfO2 and its alloys and −11 to +27% (6 values) in ZrO2 and its alloys."], "members": [{"member": "n = 0 (Hf16Zr16O64)", "r²SCAN+rVV10": 60.2, "r²SCAN": 77.3, "PBEsol": 63.4, "LDA": 46.2, "HSE06": 62.9}, {"member": "n = 1 (Hf15Zr15AlTaO64)", "note": "In r²SCAN and HSE06 the tetragonal cell has distorted with the cell's own period, and only 60 to 63% of the Hf and Zr that could have eight bonds keep them. That can halve its permittivity. The other methods are in a less distorted form. In r²SCAN+rVV10 the tetragonal cell would deform if it were wholly free, so its permittivity is only that of a held cell. The other methods weren't tested for that.", "PBEsol": 65.1, "LDA": 55.2, "HSE06": 37.4}, {"member": "n = 2 (Hf14Zr14Al2Ta2O64)", "note": "In every method the tetragonal cell has distorted with the cell's own period, and only 21 to 64% of the Hf and Zr that could have eight bonds keep them. That can halve its permittivity.", "r²SCAN+rVV10": 33.0, "r²SCAN": 25.9, "PBEsol": 27.1, "LDA": 39.3, "HSE06": 23.0}, {"member": "n = 4 (Hf12Zr12Al4Ta4O64)", "note": "In every method the tetragonal cell has distorted with the cell's own period, and only 21 to 38% of the Hf and Zr that could have eight bonds keep them. That can halve its permittivity.", "r²SCAN+rVV10": 25.8, "r²SCAN": 25.1, "PBEsol": 26.0, "LDA": 26.8, "HSE06": 23.5}]}, {"quantity": "the monoclinic phase's mean static permittivity", "methods_and_checks": ["DFT, for one domain at 0 K, from structures that the learned potential PET-MAD proposed. Each functional has its own relaxations. Against measurements, the static permittivity of stress-free cells in r²SCAN+rVV10 had errors of −31 to +145% (8 values) in HfO2 and its alloys and −11 to +27% (6 values) in ZrO2 and its alloys."], "members": [{"member": "n = 0 (Hf16Zr16O64)", "r²SCAN+rVV10": 18.5, "r²SCAN": 18.8, "PBEsol": 19.4, "LDA": 18.5, "HSE06": 18.1}, {"member": "n = 1 (Hf15Zr15AlTaO64)", "r²SCAN+rVV10": 18.8, "r²SCAN": 19.2, "PBEsol": 19.7, "LDA": 18.7, "HSE06": 18.5}, {"member": "n = 2 (Hf14Zr14Al2Ta2O64)", "r²SCAN+rVV10": 18.9, "r²SCAN": 19.3, "PBEsol": 19.8, "LDA": 18.9, "HSE06": 18.6}, {"member": "n = 4 (Hf12Zr12Al4Ta4O64)", "r²SCAN+rVV10": 19.4, "r²SCAN": 20.2, "PBEsol": 20.2, "LDA": 19.1, "HSE06": 19.2}], "agreement": {"margin": 0.2, "all methods": {"on_each_member's_sign": {"agree": 4, "disagree": 0}, "on_each_pair's_order": {"agree": 3, "disagree": 0, "too_close_to_tell": 3}}, "r²SCAN against r²SCAN+rVV10": {"on_each_member's_sign": {"agree": 4, "disagree": 0}, "on_each_pair's_order": {"agree": 5, "disagree": 0, "too_close_to_tell": 1}, "mean_difference": 0.475, "mean_absolute_difference_as_percent_of_the_mean_size": 2.5, "mean_absolute_difference_in_changes_between_members_as_percent_of_their_mean_size": 53.6}, "PBEsol against r²SCAN+rVV10": {"on_each_member's_sign": {"agree": 4, "disagree": 0}, "on_each_pair's_order": {"agree": 5, "disagree": 0, "too_close_to_tell": 1}, "mean_difference": 0.875, "mean_absolute_difference_as_percent_of_the_mean_size": 4.6, "mean_absolute_difference_in_changes_between_members_as_percent_of_their_mean_size": 10.7}, "LDA against r²SCAN+rVV10": {"on_each_member's_sign": {"agree": 4, "disagree": 0}, "on_each_pair's_order": {"agree": 3, "disagree": 0, "too_close_to_tell": 3}, "mean_difference": -0.1, "mean_absolute_difference_as_percent_of_the_mean_size": 0.5, "mean_absolute_difference_in_changes_between_members_as_percent_of_their_mean_size": 35.7}, "HSE06 against r²SCAN+rVV10": {"on_each_member's_sign": {"agree": 4, "disagree": 0}, "on_each_pair's_order": {"agree": 5, "disagree": 0, "too_close_to_tell": 1}, "mean_difference": -0.3, "mean_absolute_difference_as_percent_of_the_mean_size": 1.6, "mean_absolute_difference_in_changes_between_members_as_percent_of_their_mean_size": 21.4}}}]}